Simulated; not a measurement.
{"formula": "MnPoI6", "space_group": "P-31m", "property": "magnetic ground state among collinear orders", "method": {"name": "r²SCAN+U+rVV10 (U = 1.7 eV on Mn)", "program": "dft", "known_error": "On oxides and halides with a U in our tests, it told rightly whether a magnet has a net moment or is an antiferromagnet in 158 of 184, missed measured ordered moments by 0.3 μB on average, and gave an order to 10 of 11 that really have none."}, "notes": ["The moments are spins alone, and a site's is that within a sphere whose radius is about 0.4 of its atom's shortest bond.", "The values with spin–orbit coupling rest on a further run, with no atom moved and the spins started along c. All the others leave it out.", "Nearly all the compounds of Po from which the hull is built are copies of like elements' compounds, so a missing competing phase is likelier than usual.", "Without spin–orbit coupling, the gap in r²SCAN+U+rVV10 of a compound of Pb, Bi or Po can be far wider than the real one, as it is in PbTe and Bi₂Te₃.", "With spin–orbit coupling a gap in r²SCAN+U+rVV10 is usually too narrow, so it needn't be nearer the real one than the gap without."], "caution": "Some of these results are doubtful; see the notes after them.", "structure": {"cell": {"a": 7.235, "c": 7.203}, "sites": [["Mn", "1a", 0, 0, 0], ["Po", "1b", 0, 0, 0.5], ["I", "6k", 0.3267, 0, 0.242]], "relaxed_in": "r²SCAN+U+rVV10 (U = 1.7 eV on Mn)", "starting_structure": "a guess, made by putting other elements into another crystal's structure, with its cell estimated from like compounds, by learned potentials and a fit to DFT's volumes"}, "values": {"magnetic_order": "antiferromagnetic", "kind_of_order_is_decided_in_this_method": true, "net_moment_μB_per_formula_unit": 0.0, "site_moments_μB": {"Mn": [4.63, -4.63]}, "with_spin_orbit": {"sizes_of_spin_moments_μB": {"Mn": 4.63}}, "without_it_on_the_same_k_points": {"sizes_of_spin_moments_μB": {"Mn": 4.63}}, "list_of_orders": [{"order": "the ground state's order (spins opposed in all of the Mn–Mn pairs at 7.20 Å and none at 7.23 Å)", "energy_meV_per_magnetic_atom": -0.7}, {"order": "spins opposed in none of the Mn–Mn pairs at 7.20 Å and 2/3 at 7.23 Å", "energy_meV_per_magnetic_atom": -0.7}, {"order": "spins opposed in all of the Mn–Mn pairs at 7.20 Å and 2/3 at 7.23 Å", "energy_meV_per_magnetic_atom": -0.4}, {"order": "parallel spins", "energy_meV_per_magnetic_atom": 0}]}, "ground_state": {"method": "r²SCAN+U+rVV10", "program": "dft", "energy_above_hull_meV_per_atom": 34}, "notes_on_the_results": {"notes": ["By their coarse meshes of k-points, the list's energies can be several meV off.", "The crystal's relaxation began in space group C2/m with 8 atoms in the primitive cell, and ended within 0.03 Å of the higher symmetry of space group P-31m.", "Spins are opposed in all of the Mn–Mn pairs at 7.20 Å and in none at 7.23 Å. The spins form alternating (001) layers, 7.2 Å apart. With its spins parallel, the net moment is 5.00 μB per formula unit, which counts the spin outside the spheres too. The spins lie 7.2 Å or more apart and hardly couple, so they would be paramagnetic at all but the lowest temperatures.", "This is the lowest state found from eight collinear starts. The list's distances and energies, per Mn, are from rougher runs with fewer k-points, on the structure relaxed from parallel spins. With the two compared states relaxed and with the full k-points, this state lies 0.7 meV per Mn below parallel spins.", "The ground state's band edges weren't searched for again with spin–orbit coupling, so its gap with that may be too wide."]}}